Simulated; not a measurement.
{"formula": "Cs2AuTaS4", "space_group": "Fddd", "property": "refractive index and optical absorption", "method": {"name": "r²SCAN+rVV10 by independent particles, moved to HSE06's gap, without excitons, local fields, phonons or spin–orbit coupling", "program": "dft", "known_error": "In our tests on 54 crystals with direct gaps over 1.2 eV, it missed the refractive index measured below the gap by 3% on average, while Abbe numbers were about a quarter too high, and absorption near the edge was often only half the measured."}, "notes": ["If p, d or f levels of Au form a band edge, spin–orbit coupling mixes them, which can brighten a weak or forbidden transition, though not one that parity forbids, and can shrink the spread between polarisations.", "The onsets share the error of HSE06's gap. In our tests on 150 semiconductors to which it gave 1 to 4 eV, HSE06 missed the measured gap by 0.3 eV on average, and was up to about 1 eV too narrow in ionic ones.", "Coordinates of k are in the reciprocal axes of the conventional cell.", "The remaining notes are on the crystal's structure and ground state.", "The gap in r²SCAN+rVV10 is typically 20 to 30% too narrow, by our tests."], "caution": "Some of these results are doubtful; see the notes after them.", "values": {"refractive_index_at_long_wavelengths": 2.16, "electronic_permittivity": 4.67, "refractive_index_at_589_nm": 2.28, "refractive_index_at_589_nm_by_polarisation": {"along a": 2.4, "along b": 2.23, "along c": 2.2}, "birefringence_at_long_wavelengths": 0.168, "birefringence_at_589_nm": 0.198, "abbe_number": 12, "onset_of_direct_absorption_at_1_per_μm_eV": 3.38, "onset_above_band_gap_eV": 0.21, "onset_of_direct_absorption_at_10_per_μm_eV": 3.65, "direct_absorption_at_589_nm_per_μm": 0, "efficiency_of_an_ideal_solar_cell_0.5_μm_thick_by_direct_absorption_percent": 1.7}, "structure": {"origin_choice": 2, "cell": {"a": 5.834, "b": 14.07, "c": 24.403}, "sites": [["Cs", "16g", 0.125, 0.125, 0.4448], ["Au", "8a", 0.125, 0.125, 0.125], ["Ta", "8b", 0.125, 0.125, 0.625], ["S", "32h", 0.0942, 0.2785, 0.9299]], "relaxed_in": "r²SCAN+rVV10", "starting_structure": "a calculated one, made by putting other elements into a structure from the Materials Project or the Crystallography Open Database and relaxing it with the learned potential PET-OMat"}, "ground_state": {"method": "r²SCAN+rVV10", "program": "dft", "energy_above_hull_meV_per_atom": 19, "magnetic_order": "none"}, "notes_on_the_results": {"notes": ["Every transition is moved up by 0.66 eV, which makes the least direct gap 3.36 eV, as in HSE06. The band gap in HSE06 is 3.17 eV, and without phonons nothing is absorbed between the two.", "The transition across r²SCAN+rVV10's least direct gap, at a point near k = (0.49, 0.01, 0.02), is weak: its Kane energy 2|p|²/m is 0.24 eV, as a mean over polarisations (0.00 along a, 0.72 along b and 0.00 along c). The first transition at that point whose mean Kane energy is 1 eV or more lies 1.12 eV higher.", "Some polarisation reaches 1 per μm at 3.36 eV, and at 3.62 eV all of them do, a spread of 0.27 eV. By axis, it is first reached at 3.62 eV along a, 3.36 eV along b and 3.40 eV along c.", "Up to 10 eV, the mean ε₂, smoothed by 0.1 eV, has 5 peaks, of which the lowest in energy and the most prominent are 3.6 at 3.8 eV, 6.5 at 4.4 eV, 6.2 at 6.4 eV and 4.8 at 8.6 eV.", "Sunlight (AM1.5G) offers 1.1 mA/cm² above the band gap of 3.17 eV, of which a film 500 nm thick on a mirror, with no reflection at its front, absorbs 0.6 by direct transitions. With only the radiative loss of a perfect absorber with that gap, a film's efficiency would be 1.7%.", "Spin–orbit coupling, which is left out, narrows the least direct gap by 0.07 eV, and may move the onsets by as much."]}, "run_times": {"this_property": ["HSE06 single point with band energies (16 atoms, 24 k-points, bands at 4 k-points): 33 s on 32 vCPUs (Intel Xeon).", "r²SCAN+rVV10 single point with independent-particle optics (16 atoms, 40 k-points, 171 bands, k·p interpolation between the k-points): 2.1 min on 4 vCPUs (Intel Xeon).", "r²SCAN+rVV10 single point with independent-particle optics (16 atoms, 40 k-points, 1 k-point for the optics, 47 empty bands): 74 s on 4 vCPUs (Intel Xeon).", "Together these used 31 vCPU-minutes."]}}